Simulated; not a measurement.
{"formula": "Li2MoO4", "space_group": "R-3", "property": "sound speeds, the Debye temperature, and rough estimates of the thermal conductivity", "method": {"name": "Christoffel's equation for sound, starting from the crystal as relaxed in PBE+D3", "program": "dft", "run_in": "PBE+D3", "by_quantity": ["Debye temperature, longitudinal speed of sound, transverse speed of sound: PBE+D3, from the elastic constants"], "in_general": "The elastic constants, from strained cells in the ground state's own method, give the speeds and the Debye temperature. Cahill's model gives the conductivity of a glass, and Slack's formula a rough one for the crystal, with no scattering calculated and the anharmonicity guessed from Poisson's ratio. In our test on 51 measured crystals, with r²SCAN's elastic constants, Slack's was typically off by a factor of 2.6, either way. The ground state's own program gives the stresses. Our own scripts fit the elastic constants to them, and apply the published formulas."}, "caution": "Some of these results are doubtful; see the notes after them.", "structure": {"cell": {"a": 14.311, "c": 9.553}, "sites": [["Li", "18f", 0.0191, 0.2117, 0.4144], ["Li", "18f", 0.0229, 0.2139, 0.0846], ["Mo", "18f", 0.0189, 0.2141, 0.7494], ["O", "18f", 0.0014, 0.3283, 0.7486], ["O", "18f", 0.0874, 0.2129, 0.5949], ["O", "18f", 0.0888, 0.2138, 0.9035], ["O", "18f", 0.0976, 0.2091, 0.25]], "relaxed_in": "PBE+D3", "starting_structure": "a measured one from the Crystallography Open Database"}, "values": {"longitudinal_sound_speed_of_a_polycrystal_in_km/s": 4.78, "shear_sound_speed_of_a_polycrystal_in_km/s": 2.37, "Debye_mean_of_the_sound_speeds_in_km/s": 2.63, "highest_sound_speed_in_any_direction_in_km/s": 5.47, "lowest_sound_speed_in_any_direction_in_km/s": 2.11, "acoustic_impedance_of_a_polycrystal_in_MRayl": 14.7, "Debye_temperature_from_the_elastic_constants_in_K": 330, "least_lattice_thermal_conductivity_at_300_K_by_Cahill's_model_in_W/(m_K)": 0.85, "lattice_thermal_conductivity_at_300_K_by_Slack's_formula_in_W/(m_K)": 0.4}, "notes_on_the_results": {"notes": ["Sound, from the elastic constants by the DFT code's PBE+D3: in a polycrystal 4.78 km/s lengthwise and 2.37 in shear, from a bulk modulus of 47.1 GPa, a shear modulus of 17.3 GPa and a density of 3.07 g/cm³. Its acoustic impedance is 14.7 MRayl.", "The three waves' speeds in km/s are 4.73, 2.31 and 2.11 along a; 5.47, 2.30 and 2.30 along c. Over all directions they range from 2.11 to 5.47.", "Debye temperature: 330 K, from a mean speed of 2.63 km/s, which is over the single crystal's directions and weights the slowest waves most.", "Cahill's model gives 0.85 W/(m K) at 300 K for the conductivity that its lattice would have as a glass, which is roughly the least that it could have.", "Slack's formula gives 0.43 W/(m K) at 300 K, for 42 atoms in the primitive cell and a Grüneisen parameter of 2.03, which is only guessed from Poisson's ratio, 0.34. No scattering of phonons was calculated. That is under the value for a glass, so one of the two estimates has failed here."]}, "run_times": {"this_calculation": ["PBE+D3 relaxation in a fixed cell for the elastic constants, 5 runs (42 atoms, 32 k-points): from 7 s (1 step) to 36 s (5 steps) on 16 vCPUs, summing to 2.2 min."]}}